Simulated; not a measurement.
{"formula": "Bi2Fe4O9", "space_group": "Pbam", "property": "dielectric response", "method": {"name": "r²SCAN+U (U = 2.5 eV on Fe) finite displacements for the vibrations and the Born charges, by forces and Berry phases, and PBEsol+U (U = 3.5 eV on Fe) perturbation theory for the electronic permittivity, at 0 K, in its magnetic order and averaged over that order's domains", "program": "dft", "known_error": "In our tests on magnetic insulators, nearly all with a U, PBEsol's electronic permittivity on its own structures was typically 17% above the measured one (17 crystals, whose mean errors ran from 5 to 40%), and in CrN, where it stood in as it does here, both permittivities were about 35% above those of one measured film."}, "notes": ["The indices and the reflectance, at normal incidence, hold well below the gap and above the vibrations, and the polarisability is by Clausius and Mossotti's relation. A single permittivity is a mean over directions, and the single index and the reflectance follow from the mean electronic permittivity. The principal indices are listed lowest first, and the birefringence is their spread.", "Tensors have x along a and y in the plane of a and b, and a Born tensor is that of the atom at its site's listed position, with a row for each direction of the field. An element's sites are numbered in the structure's order.", "The listed frequencies are harmonic, at Γ and transverse, with each degenerate set given once. Stability away from Γ wasn't calculated.", "The values leave out spin–orbit coupling.", "The remaining notes are on the crystal's structure and ground state.", "In our tests on oxides, the gap in r²SCAN with a U missed measured ones by 0.5 eV on average, and was about as often too wide as too narrow.", "r²SCAN+U can choose the wrong magnetic order, or give one to a crystal that really has none."], "caution": "Some of these results are doubtful; see the notes after them.", "values": {"static_permittivity": 17.8, "electronic_permittivity": 6.37, "ionic_permittivity": 11.5, "refractive_index": 2.52, "principal_refractive_indices": [2.458, 2.537, 2.572], "birefringence": 0.114, "reflectance_below_the_gap": 0.187, "electronic_polarisability_Å3_per_formula_unit": 31.4, "static_permittivity_tensor": [[15.9, 0, 0], [0, 20.7, 0], [0, 0, 16.9]], "electronic_permittivity_tensor": [[6.62, 0, 0], [0, 6.44, 0], [0, 0, 6.04]], "born_charges_e": [{"site": "Bi", "mean": 3.95, "tensor": [[3.92, 1.21, 0], [1.05, 4.54, 0], [0, 0, 3.39]]}, {"site": "Fe1", "mean": 3.8, "tensor": [[3.48, -0.2, 0], [-0.43, 3.58, 0], [0, 0, 4.36]]}, {"site": "Fe2", "mean": 3.32, "tensor": [[3.47, 0.22, 0], [0.03, 3.3, 0], [0, 0, 3.2]]}, {"site": "O1", "mean": -2.26, "tensor": [[-2.65, -1.63, 0], [-1.13, -2.68, 0], [0, 0, -1.44]]}, {"site": "O2", "mean": -2.75, "tensor": [[-2.08, -0.56, 0], [0.29, -3.89, 0], [0, 0, -2.28]]}, {"site": "O3", "mean": -2.38, "tensor": [[-3.09, -0.83, 0], [-0.52, -1.49, 0], [0, 0, -2.55]]}, {"site": "O4", "mean": -2.41, "tensor": [[-2.19, 0.24, 0.5], [0.56, -2.34, 0.7], [0.71, 0.61, -2.69]]}], "infrared_active_frequencies_cm-1": [67, 90, 110, 116, 121, 122, 130, 145, 157, 187, 194, 206, 222, 239, 282, 295, 304, 309, 337, 337, 348, 350, 361, 393, 425, 479, 516, 531, 532, 575, 610, 626, 642, 649, 817, 821], "permittivity_that_each_adds": [0.89, 0.25, 0.06, 0.0, 0.47, 0.9, 0.84, 0.28, 0.0, 0.0, 0.35, 0.1, 0.36, 0.23, 0.52, 0.28, 0.03, 0.22, 0.52, 1.56, 0.24, 0.96, 0.02, 0.97, 0.13, 0.28, 0.03, 0.03, 0.01, 0.37, 0.1, 0.31, 0.04, 0.04, 0.05, 0.03], "other_optical_frequencies_cm-1": [45, 60, 64, 83, 90, 92, 113, 128, 129, 138, 160, 172, 172, 184, 206, 206, 207, 211, 219, 227, 272, 281, 296, 304, 307, 321, 325, 332, 337, 340, 364, 371, 373, 377, 392, 427, 429, 431, 448, 468, 516, 534, 537, 545, 563, 570, 585, 651, 675, 728, 745], "highest_polar_longitudinal_frequency_cm-1": 831}, "measured": ["Measured: highest zone-centre phonon 812 cm⁻¹ (FTIR powder absorption).", "Measured: static permittivity 10 (made by combustion synthesis)."], "structure": {"cell": {"a": 8.036, "b": 8.462, "c": 6.036}, "sites": [["Bi", "4g", 0.1796, 0.3245, 0], ["Fe", "4e", 0, 0, 0.2592], ["Fe", "4h", 0.1474, 0.6637, 0.5], ["O", "2d", 0, 0.5, 0.5], ["O", "4g", 0.1503, 0.0692, 0], ["O", "4h", 0.134, 0.0931, 0.5], ["O", "8i", 0.1304, 0.7938, 0.2415]], "relaxed_in": "r²SCAN+U (U = 2.5 eV on Fe)", "starting_structure": "a calculated one from the Materials Project"}, "ground_state": {"method": "r²SCAN+U", "program": "dft", "energy_above_hull_meV_per_atom": 0, "magnetic_order": "antiferromagnetic"}, "notes_on_the_results": {"notes": ["Perturbation theory here doesn't take r²SCAN with spin, so the electronic permittivity is PBEsol+U's, on the same structure. HSE06 gave no electronic permittivity. One of its runs stopped before its end. So PBEsol stood in for HSE06, with a U of 3.5 eV on Fe. In our tests PBEsol+U's value was 8 to 34% above HSE06's in seven magnets, and 81% in one with a narrow gap, so it doesn't compare well with another crystal's in HSE06.", "Of the 11.5 that the ions add to the mean permittivity, 1.56 comes from the vibration at 337 cm⁻¹ (kinetic energy 80% O and 20% Fe), 0.97 from that at 393 cm⁻¹ (94% O) and 0.96 from that at 350 cm⁻¹ (62% O and 33% Fe). The lowest vibration that adds 0.1 or more is at 67 cm⁻¹ (75% Bi, 14% O and 11% Fe), and adds 0.89. The polar vibrations' mean frequency, weighted by what each adds and taken over inverse squares, is 158 cm⁻¹.", "The lowest optical vibration's kinetic energy is 62% Bi, 26% O and 12% Fe, and the highest one's 92% O.", "The structure's symmetry forbids piezoelectricity.", "For comparison, the crystal was relaxed again and calculated wholly in PBEsol, with a U of 3.5 eV on Fe. Its volume there is 0.8% smaller. That gives a mean electronic permittivity of 6.42 and a static one of 19.5, with the lowest vibration at 26 cm⁻¹. That relaxation, and any run in PBEsol with phonons or Berry phases, count in this record's times, but not in its values.", "The remaining notes are on the crystal's structure and ground state.", "The crystal's relaxation began in space group Pnma with 60 atoms in the primitive cell, and ended within 0.03 Å of the higher symmetry of space group Pbam.", "In its magnetic order, a distortion shifts atoms by up to 0.01 Å, which is averaged out in the structure that is given."]}, "run_times": {"this_property": ["r²SCAN+U finite-difference Γ-point phonons with their ground state (60 atoms, 24 k-points, spin-polarised): 4.5 h on 16 vCPUs (AMD EPYC).", "r²SCAN+U single point with Berry-phase polarisation, 55 runs (60 atoms, 36 k-points, spin-polarised): 13 to 32 min each on 16 vCPUs, summing to 19 h.", "HSE06 single point (60 atoms, 8 k-points, spin-polarised): 3.6 min on 16 vCPUs (AMD EPYC).", "HSE06 DFPT permittivity and Born charges with their ground state, unfinished (60 atoms, 8 k-points, spin-polarised): 10 h on 32 vCPUs (AMD EPYC).", "PBEsol+U single point, 5 runs (spin-polarised): from 57 s (120 atoms, 8 k-points) to 2.8 min (120 atoms, 45 k-points) on 16 vCPUs (AMD EPYC), summing to 8.9 min.", "PBEsol+U single point with band energies, 4 runs (60 atoms, 54 k-points, spin-polarised): from 2.4 min (bands at 26 k-points) to 2.5 min (bands at 40 k-points) on 16 vCPUs (AMD EPYC), summing to 9.7 min.", "PBEsol+U DFPT permittivity and Born charges with their ground state (60 atoms, 24 k-points, 96-point k-mesh for the field's response in a reduced basis, spin-polarised): 25 min on 32 vCPUs (AMD EPYC).", "PBEsol+U relaxation (120 atoms, 8 k-points, spin-polarised, 6 steps): 2.1 min on 16 vCPUs (AMD EPYC).", "PBEsol+U DFPT Γ-point phonons, permittivity and Born charges with their ground state (60 atoms, 24 k-points, 96-point k-mesh for the field's response in a reduced basis, spin-polarised): 7.9 h on 32 vCPUs (AMD EPYC).", "Together these used 966 vCPU-hours."]}}